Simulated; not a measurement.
{"formula": "C18H15N3O", "space_group": "P2_1", "property": "effective masses", "method": {"name": "r²SCAN+rVV10 without spin–orbit coupling or phonons, as the bare bands' conductivity masses, averaged over each edge's carriers at 300 K", "program": "The DFT code and BoltzTraP2 26.3.1"}, "notes": ["A carrier's mass is the harmonic mean over directions.", "The distance to the next band is the least at one k-point, among the states within 0.1 eV of the edge.", "A density-of-states mass gives the effective density of states at 300 K, and can lie under the conductivity mass where a band isn't parabolic.", "Values are capped at 50 mₑ. A heavier mass is only rough, and the interpolation's noise can make it far too light.", "Coordinates of k are in the reciprocal axes of the conventional cell.", "The remaining notes are on the crystal's structure and ground state.", "In a crystal of molecules, the gap in r²SCAN+rVV10 was typically 35 to 45% narrower than by G₀W₀ in our tests."], "structure": {"cell": {"a": 9.164, "b": 5.56, "c": 14.129, "beta": 104.61}, "sites": [["C", "2a", 0.018, 0, 0.4211], ["C", "2a", 0.0424, 0.0724, 0.1666], ["C", "2a", 0.0674, 0.6179, 0.3554], ["C", "2a", 0.0862, 0.0846, 0.6839], ["C", "2a", 0.1205, 0.825, 0.4083], ["C", "2a", 0.1357, 0.4675, 0.619], ["C", "2a", 0.1788, 0.028, 0.0107], ["C", "2a", 0.1882, 0.2596, 0.6714], ["C", "2a", 0.1911, 0.8501, 0.0823], ["C", "2a", 0.2473, 0.9948, 0.9346], ["C", "2a", 0.2743, 0.6415, 0.0772], ["C", "2a", 0.2868, 0.8566, 0.4538], ["C", "2a", 0.3277, 0.7838, 0.9274], ["C", "2a", 0.3405, 0.6082, 1.0009], ["C", "2a", 0.3971, 0.7447, 0.85], ["C", "2a", 0.4204, 0.9454, 0.3215], ["C", "2a", 0.4607, 0.7038, 0.7861], ["C", "2a", 0.4672, 0.1606, 0.289], ["H", "2a", -0.0067, 0.0398, 0.2279], ["H", "2a", 0.0469, 0.602, 0.8999], ["H", "2a", 0.0585, 0.161, 0.4628], ["H", "2a", 0.1269, 0.9212, 0.7237], ["H", "2a", 0.1158, 0.2308, 0.1813], ["H", "2a", 0.1168, 0.1921, 0.0138], ["H", "2a", 0.1469, 0.4809, 0.3465], ["H", "2a", 0.2148, 0.6043, 0.6092], ["H", "2a", 0.2376, 0.1338, 0.8796], ["H", "2a", 0.308, 0.2332, 0.7023], ["H", "2a", 0.2856, 0.507, 0.1342], ["H", "2a", 0.3068, 0.944, 0.525], ["H", "2a", 0.3445, 0.6835, 0.4621], ["H", "2a", 0.4032, 0.4454, 0.9969], ["H", "2a", 0.4252, 0.7598, 0.3002], ["O", "2a", 0.1268, 0.8616, 0.1582], ["N", "2a", 0.3607, 0.0095, 0.3954], ["N", "2a", 0.368, 0.2484, 0.4095], ["N", "2a", 0.432, 0.3418, 0.3455]], "relaxed_in": "r²SCAN+rVV10", "starting_structure": "a measured one from the Crystallography Open Database"}, "values": {"electron_mass_mₑ": 6.3, "electron_masses_by_direction_mₑ": {"at 3° from c": 2.9, "along b": 8.2, "at 3° from the normal to the bc plane": "over 50"}, "electron_density_of_states_mass_mₑ": 5.3, "effective_density_of_conduction_states_at_300_K_per_cm3": 3.1e+20, "conduction_bottom_at": "zone-boundary point k = (0.5, 0, 0)", "distance_to_the_next_conduction_band_eV": 0.08, "hole_mass_mₑ": 18, "hole_masses_by_direction_mₑ": {"along b": 6.8, "at 16° from c": "over 50", "at 16° from the normal to the bc plane": "over 50"}, "hole_density_of_states_mass_mₑ": 8.1, "effective_density_of_valence_states_at_300_K_per_cm3": 5.8e+20, "valence_top_at": "zone-boundary point k = (0, 0, 0.5)", "distance_to_the_next_valence_band_eV": 0.07}, "ground_state": {"method": "r²SCAN+rVV10", "program": "dft", "energy_above_hull_meV_per_atom": 279, "magnetic_order": "none"}, "notes_on_the_results": {"notes": ["Electrons, whose edge lies at the zone-boundary point k = (0.5, 0, 0): 2.94 mₑ at 3° from c, 8.21 along b and 66 at 3° from the normal to the bc plane, with a harmonic mean of 6.29. Their density-of-states mass, with all bands and valleys, is 5.30 mₑ. At the edge's own wavevector, the next band lies 0.35 eV higher. Among the states within 0.1 eV of the edge, that vertical distance falls to about 0.08 eV.", "Holes, whose edge lies at the zone-boundary point k = (0, 0, 0.5): 6.78 mₑ along b, 80 at 16° from c and 140 at 16° from the normal to the bc plane, with a harmonic mean of 18.0. Their density-of-states mass, with all bands and valleys, is 8.12 mₑ. At the edge's own wavevector, the next band lies 0.23 eV lower. Among the states within 0.1 eV of the edge, that vertical distance falls to about 0.07 eV.", "The remaining notes are on the crystal's structure and ground state.", "Its volume ends 6% smaller than in the measured structure from which it began. The calculation leaves out thermal and zero-point expansion."], "on_the_method": {"known_error": "We have no test on crystals of molecules or on bands as narrow as its electrons' and holes', whose masses depend strongly on the functional, and whose real carriers often hop as small polarons."}}, "run_times": {"this_property": ["r²SCAN+rVV10 single point with band energies, 4 runs (74 atoms, 18 k-points): from 50 s (bands at 28 k-points) to 5.9 min (bands at 320 k-points) on 16 vCPUs (Intel Xeon), summing to 12 min.", "BoltzTraP2, band interpolation and Boltzmann transport (74 atoms, 6 bands, 152 irreducible k-points): 4 s on 4 vCPUs (AMD EPYC).", "Together these used 3.2 vCPU-hours."]}}